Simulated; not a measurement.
{"formula": "ScAuGe", "space_group": "P-6m2", "property": "relaxed structure and formation energy", "method": {"name": "r²SCAN", "program": "our DFT code", "known_error": "On alloys and other crystals with few anions or none in our tests, it missed measured formation enthalpies by 0.05 eV per atom and volumes by 1.5% on average. Its competing phases and elements may have used any of our builds. Put on one zero, their energies agreed within 0.13 meV per atom in nine of ten, but about one magnetic run in fifty ended in another state."}, "notes": ["A learned potential took the relaxation's first steps, and DFT finished it. No distortion of lower symmetry was looked for, except any that an order of spins or orbitals brings, so the crystal may be unstable against one.", "The values with spin–orbit coupling rest on a further run, with no atom moved. All the others leave it out. In our tests on six compounds, our DFT code and VASP differed by 0.01 eV per atom on average in the coupling's effect on the formation energy.", "The hull is built from a list of measured and predicted phases of these elements, in the same method. Most of those were relaxed by a learned potential and then loosely by DFT, which in a few left the potential's cell as it was.", "In our tests the cohesive energies of 22 transition metals missed by 0.4 eV per atom on average, and a compound carries its elements' errors in proportion.", "The states at the Fermi level are averaged over about 0.1 eV.", "A label such as Sc1 counts that element's sites, in the structure's order.", "The formation energy is relative to hcp Sc (ferromagnetic in r²SCAN, unlike the real metal; the moments lower that metal by about 40 meV per Sc atom), fcc Au and diamond Ge."], "structure": {"cell": {"a": 4.3, "c": 6.974}, "sites": [["Sc", "1a", 0, 0, 0], ["Sc", "1b", 0, 0, 0.5], ["Au", "2h", "1/3", "2/3", 0.2056], ["Ge", "2i", "2/3", "1/3", 0.2978]], "relaxed_in": "r²SCAN", "before_relaxation": {"source": "a calculated one from the Alexandria database", "space_group": "P-6m2", "cell": {"a": 4.35, "c": 6.946}, "sites": [["Sc", "1a", 0, 0, 0], ["Sc", "1b", 0, 0, 0.5], ["Au", "2h", "1/3", "2/3", 0.208], ["Ge", "2i", "2/3", "1/3", 0.2957]]}}, "values": {"formation_energy_eV_per_atom": -0.769, "energy_above_hull_meV_per_atom": 17, "cohesive_energy_eV_per_atom": 4.55, "band_gap_eV": 0.0, "states_at_fermi_level_per_eV_per_atom": 0.13, "unenhanced_sommerfeld_coefficient_mJ_per_K2_per_mol_of_atoms": 0.31, "density_g_per_cm3": 9.36, "volume_Å3_per_atom": 18.61, "magnetic_order": "none", "formation_energy_with_spin_orbit_eV_per_atom": -0.795, "band_gap_with_spin_orbit_eV": 0.0, "states_at_fermi_level_with_spin_orbit_per_eV_per_atom": 0.16, "dimensions_of_bonding": 3, "is_polar": false, "nearest_neighbours_Å": {"Au–Ge": 2.56, "Sc–Ge": 2.85, "Sc–Au": 2.87}, "neighbours": {"Sc1": "6 Au at 2.87 Å, 6 Ge at 3.24 Å and 2 Sc at 3.49 Å", "Sc2": "6 Ge at 2.85 Å, 6 Au at 3.22 Å and 2 Sc at 3.49 Å", "Au": "3 Ge at 2.56 Å, 6 Sc (3 at 2.87 and 3 at 3.22 Å) and 1 Au at 2.87 Å", "Ge": "3 Au at 2.56 Å, 1 Ge at 2.82 Å and 6 Sc (3 at 2.85 and 3 at 3.24 Å)"}, "lowest_mixture_of_other_formulas": [{"formula": "ScAu2", "space_group": "I4/mmm", "share_of_atoms": 0.5, "formation_energy_eV_per_atom": -0.874, "structure_is_from": "the Materials Project"}, {"formula": "ScGe", "space_group": "Cmcm", "share_of_atoms": 0.333, "formation_energy_eV_per_atom": -0.895, "structure_is_from": "the Materials Project"}, {"formula": "Ge", "share_of_atoms": 0.167}], "energy_above_that_mixture_meV_per_atom": -34}, "measured": ["Measured on ScGeAu (P63mc): volume 18.34 Å³/atom (diffraction)."], "notes_on_the_results": {"notes": ["The crystal lies 17 meV per atom above another structure of this formula, a measured one (COD 1510169) in space group P6_3mc. That structure has a formation energy of −0.786 eV per atom and 18.6 Å³ per atom, and is listed with 6 atoms in its primitive cell. On its own mesh of k-points, that structure's gap is zero in r²SCAN.", "The relaxed crystal is itself among the listed phases, one built by analogy with a form of ScAuSi.", "No lower state came from starting with parallel spins.", "It has no gap, as the valence and conduction bands overlap, by at least 0.48 eV.", "With spin–orbit coupling it has no gap, as the valence and conduction bands overlap by at least 0.53 eV. Without it there is none, as they overlap by at least 0.48 eV. The two overlaps come from different k-points, so a change in them needn't all be the coupling's."]}, "run_times": {"relaxation_and_ground_state": ["The learned potential PET-MAD, first guess at the structure, which DFT may not use (6 atoms): 11 s on 4 vCPUs (Intel Xeon).", "Our DFT code, r²SCAN single point, 5 runs (6 atoms): from 6 s (320 k-points, light settings) to 13 s (1,008 k-points) on 4 vCPUs (Intel Xeon), summing to 53 s.", "Our DFT code, r²SCAN relaxation (6 atoms, 486 k-points, 5 steps): 17 s on 4 vCPUs (Intel Xeon).", "Our DFT code, r²SCAN single point with band energies, 3 runs (6 atoms, 486 k-points): from 8 s (bands at 6 k-points) to 23 s (bands at 174 k-points) on 4 vCPUs (Intel Xeon), summing to 41 s.", "Our DFT code, r²SCAN single point with band energies (6 atoms, 486 k-points, bands at 504 k-points): 13 s on 16 vCPUs (AMD EPYC).", "Our DFT code, r²SCAN single point with density of states (6 atoms, 245 k-points, 1,960-point k-mesh for the density of states): 14 s on 4 vCPUs (Intel Xeon).", "Our DFT code, r²SCAN+SOC single point with density of states (6 atoms, 245 k-points, 1,960-point k-mesh for the density of states): 17 s on 16 vCPUs (AMD EPYC).", "Our DFT code, r²SCAN+SOC single point with band energies (6 atoms, 245 k-points, bands at 11 k-points): 20 s on 4 vCPUs (Intel Xeon).", "Together these used 18 vCPU-minutes."]}}